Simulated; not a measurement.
{"formula": "Ba3Ru2IrO9", "space_group": "R-3m", "property": "surface energy and work function", "of": {"face": "(1 0 -1 1)", "terminations": ["Ba, with O at 0.14 Å beneath it as cut", "BaO, with Ba at 1.06 Å beneath it as cut"]}, "method": {"name": "r²SCAN on a slab", "program": "dft", "known_error": "In our r²SCAN tests on four faces of Fe and Ni, work functions were 0.25 to 1.0 eV too low, and Fe's mean surface energy matched measurement; other magnets' are untested."}, "notes": ["The slab was started in the crystal's magnetic order, and no other was tried at the face.", "The surface stress is rough: in our test on one face of a metal, it went from 0.8 to 1.9 N/m with the mesh and the thickness.", "The moments are sizes, for each element's outermost atoms, however deep those lie. Each is within a sphere whose radius is about 0.4 of its atom's shortest bond, so a change in that bond at the face changes the value by that alone.", "The cut breaks 27.9 Ba–O (2.88 to 3.00 Å) and 2.3 Ru–O (1.99 Å) bonds per nm², for the two new faces together.", "The slab's two sides differ, so its energy and stress are their means, and any pair of numbers is in the order of the terminations.", "The slab is bare and stoichiometric. A learned potential (PET-OMat) chose its cut and starting positions, from which r²SCAN relaxed it, with its middle held. A reconstruction may have been missed, and no other thickness was tried.", "The values leave out spin–orbit coupling.", "The remaining notes are on the crystal's structure and ground state.", "Without a U, r²SCAN can turn an insulating oxide or halide with moments into a metal.", "The magnetic orders were compared without spin–orbit coupling, which is strong on Ru, and can change which is lowest.", "r²SCAN can give a metal moments that are too large, or that the real one lacks, and can choose the wrong order."], "caution": "The crystal's structure or ground state is in some doubt; see the notes after the results.", "values": {"mean_surface_energy_J_per_m2": 0.84, "work_function_eV": [3.54, 2.4], "mean_tensile_surface_stress_averaged_over_directions_N_per_m": 0.4, "outer_atoms_move_out_from_slab_middle_A": [{"Ba": -0.19}, {"Ba": -0.29, "O": -0.18}], "moment_within_spheres_of_topmost_atoms_μB": [{"Ru": 0.95}, {"Ru": 1.13}], "their_moment_within_spheres_in_the_crystal_μB": [{"Ru": 1.08}, {"Ru": 1.08}]}, "structure": {"cell": {"a": 5.766, "c": 21.775}, "sites": [["Ba", "3a", 0, 0, 0], ["Ba", "6c", 0, 0, 0.2185], ["Ru", "6c", 0, 0, 0.383], ["Ir", "3b", 0, 0, 0.5], ["O", "9e", 0.5, 0, 0], ["O", "18h", 0.1564, 0.8436, 0.5593]], "relaxed_in": "r²SCAN", "starting_structure": "a calculated one, made by putting other elements into a structure from the Materials Project or the Crystallography Open Database and relaxing it with the learned potential PET-OMat", "slab": {"atoms": 90, "thickness_A": 14.6, "surface_cell": {"a": 5.77, "b": 14.89, "gamma": 90.0}}}, "ground_state": {"method": "r²SCAN", "program": "dft", "energy_above_hull_meV_per_atom": 0, "magnetic_order": "antiferromagnetic"}, "notes_on_the_results": {"notes": ["Another cut of this face gives 0.85 J/m².", "The remaining notes are on the crystal's structure and ground state.", "The Ru ions lie on a symmetry axis and, by a rough count from the net moment, may have their d level partly filled, and no run started from a Jahn–Teller distortion that alternates from ion to ion. So r²SCAN could have missed a gap that needs such a distortion, or an order of the orbitals or charges."]}, "run_times": {"this_property": ["The learned potential PET-OMat, first guess at the structure, which DFT may not use (30 atoms): 19 s on 4 vCPUs (AMD EPYC).", "The learned potential PET-OMat, screening and relaxations of candidate slabs, 4 runs: from 2.0 min (at most 96 atoms, 1 face) to 11 min (at most 157 atoms, 6 faces) on 16 vCPUs (AMD EPYC), summing to 20 min.", "r²SCAN relaxation in a fixed cell, 4 runs (spin-polarised, cell with vacuum): from 49 s (30 atoms, 49 k-points, 7 steps) to 7.3 min (90 atoms, 21 k-points, 8 steps) on 16 vCPUs (AMD EPYC), summing to 20 min.", "r²SCAN single point, 2 runs (spin-polarised): 10 s (30 atoms, 560 k-points) and 13 s (90 atoms, 40 k-points, cell with vacuum) on one H100 GPU.", "r²SCAN single point, 5 runs (spin-polarised): from 55 s (30 atoms, 100 k-points, cell with vacuum) to 11 min (90 atoms, 40 k-points, cell with vacuum) on 16 vCPUs (AMD EPYC), summing to 25 min.", "Together these used 18 vCPU-hours and 22 s of an H100.", "These runs were for 4 cuts of its faces together."]}}